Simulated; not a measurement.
{"formula": "C18H26Mo4N6O14", "space_group": "P-1", "property": "refractive index and optical absorption", "method": {"name": "r²SCAN+rVV10 by independent particles, moved to HSE06's gap, without excitons, local fields, phonons or spin–orbit coupling", "program": "dft", "known_error": "In our tests on 54 crystals with direct gaps over 1.2 eV, it missed the refractive index measured below the gap by 3% on average, while Abbe numbers were about a quarter too high, and absorption near the edge was often only half the measured."}, "notes": ["Local fields would lower the index and the absorption most for light polarised perpendicular to its layers. In our tests on four layered semiconductors, that index less the one within the layers was 0.2 to 0.6 too high, so a large birefringence may be half the real one, and a small one many times too small or of the wrong sign.", "The onsets share the error of HSE06's gap. In our tests on 25 oxides of early transition metals to which it gave 2 to 4 eV, HSE06 missed the measured gap, mostly an edge of absorption, by 0.4 eV on average, and was usually too wide.", "The remaining notes are on the crystal's structure and ground state.", "The gap in r²SCAN+rVV10 is typically 20 to 30% too narrow, by our tests."], "structure": {"cell": {"a": 7.285, "b": 7.391, "c": 11.602, "alpha": 85.22, "beta": 87.48, "gamma": 90.04}, "sites": [["N", "2i", 0.1645, 0.1865, 0.2947], ["N", "2i", 0.1854, 0.2835, 0.113], ["N", "2i", 0.283, 0.3996, 0.172], ["H", "2i", 0.0114, 0.1396, 0.6858], ["H", "2i", 0.0309, 0.0459, 0.1646], ["H", "2i", 0.0775, 0.6068, 0.5947], ["H", "2i", 0.1314, 0.6249, 0.4444], ["H", "2i", 0.1895, 0.2724, 0.5179], ["H", "2i", 0.2021, 0.8542, 0.7188], ["H", "2i", 0.3299, 0.0363, 0.6501], ["H", "2i", 0.3371, 0.4009, 0.3499], ["H", "2i", 0.3278, 0.881, 0.3522], ["H", "2i", 0.3182, 0.4347, 0.6804], ["H", "2i", 0.3841, 0.7468, 0.5515], ["H", "2i", 0.407, 0.0501, 0.4371], ["H", "2i", 0.51, 0.6791, 0.2979], ["Mo", "2i", 0.1293, 0.3588, 0.9194], ["Mo", "2i", 0.374, 0.6749, 0.0486], ["C", "2i", 0.0439, 0.0542, 0.6148], ["C", "2i", 0.0728, 0.1845, 0.5039], ["C", "2i", 0.1002, 0.7034, 0.5188], ["C", "2i", 0.1162, 0.1558, 0.187], ["C", "2i", 0.122, 0.0684, 0.4027], ["C", "2i", 0.2174, 0.9425, 0.6385], ["C", "2i", 0.2615, 0.8292, 0.5364], ["C", "2i", 0.2702, 0.3391, 0.2816], ["C", "2i", 0.2939, 0.9563, 0.4271], ["O", "2i", 0.1033, 0.4677, 0.7848], ["O", "2i", 0.1182, 0.6239, 0.0134], ["O", "2i", 0.1449, 0.1361, 0.8965], ["O", "2i", 0.3532, 0.7862, 0.1714], ["O", "2i", 0.384, 0.4372, 0.9354], ["O", "2i", 0.4227, 0.8363, 0.9403], ["O", "2i", 0.4299, 0.3944, 0.6419]], "relaxed_in": "r²SCAN+rVV10", "starting_structure": "a measured one from the Crystallography Open Database"}, "values": {"refractive_index_at_long_wavelengths": 1.87, "electronic_permittivity": 3.49, "refractive_index_at_589_nm": 1.91, "refractive_index_at_589_nm_by_polarisation": {"at 28° from a": 1.83, "at 39° from b": 1.9, "at 31° from c": 1.99}, "birefringence_at_long_wavelengths": 0.146, "birefringence_at_589_nm": 0.155, "abbe_number": 29, "onset_of_direct_absorption_at_1_per_μm_eV": 4.34, "onset_above_band_gap_eV": 0.51, "onset_of_direct_absorption_at_10_per_μm_eV": 4.95, "direct_absorption_at_589_nm_per_μm": 0, "efficiency_of_an_ideal_solar_cell_0.5_μm_thick_by_direct_absorption_percent": 0.0}, "ground_state": {"method": "r²SCAN+rVV10", "program": "dft", "energy_above_hull_meV_per_atom": 167, "magnetic_order": "none"}, "notes_on_the_results": {"notes": ["Every transition is moved up by 0.98 eV, which makes the least direct gap 3.83 eV, as in HSE06. That is also its band gap.", "The transition across r²SCAN+rVV10's least direct gap, at Γ, is weak: its Kane energy 2|p|²/m is 0.02 eV, as a mean over polarisations. The first transition at that point whose mean Kane energy is 1 eV or more lies 2.05 eV higher.", "Direct absorption that is under 1 per μm, but can still matter in a thick piece, begins at the least direct gap of 3.83 eV.", "Some polarisation reaches 1 per μm at 4.30 eV, and at 4.61 eV all of them do, a spread of 0.31 eV. The first polarisation lies at 17° from c and the last at 20° from b, 62° apart.", "Up to 11 eV, the mean ε₂, smoothed by 0.1 eV, has peaks of 3.3 at 6.0 eV, 3.3 at 7.4 eV, 3.2 at 9.2 eV and 3.3 at 10.3 eV."]}, "run_times": {"this_property": ["HSE06 single point with band energies (68 atoms, 18 k-points, bands at 6 k-points): 38 s on 32 vCPUs (AMD EPYC).", "r²SCAN+rVV10 single point with independent-particle optics (68 atoms, 32 k-points, 310 bands, k·p interpolation between the k-points): 95 s on 16 vCPUs (AMD EPYC).", "r²SCAN+rVV10 single point with independent-particle optics (68 atoms, 32 k-points, 1 k-point for the optics, 113 empty bands): 49 s on 16 vCPUs (AMD EPYC).", "Together these used 59 vCPU-minutes."]}}